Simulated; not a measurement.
{"formula": "CaZnNp2O8", "space_group": "Cmmm", "property": "refractive index and optical absorption", "method": {"name": "r²SCAN by independent particles, moved to HSE06's gap, without excitons, local fields, phonons or spin–orbit coupling", "program": "dft", "known_error": "We have no test on magnets, and in our tests on 54 other crystals with direct gaps over 1.2 eV, it missed the refractive index measured below the gap by 3% on average."}, "notes": ["Spin–orbit coupling, which is left out, splits a partly filled f shell, and may change the gap and this spectrum markedly.", "The onsets share the error of HSE06's gap. We have no test on such magnets, and in our tests on four magnetic dioxides of actinides HSE06 missed the measured gap by 0.3 eV on average.", "The remaining notes are on the crystal's structure and ground state.", "A partly filled 5f shell has several states in r²SCAN, and a calculation can end in one that is up to 0.1 eV per atom above the lowest, with another gap and another ranking of the magnetic orders.", "The ground state's moments on neptunium are the spins alone, without the orbital moments that spin–orbit coupling brings. The real moments on neptunium, and their order, may be quite different, or they may vanish.", "r²SCAN puts the filled 5f levels of neptunium too high and the empty ones too low, so the real gap may be much wider than r²SCAN's, as it was by 1.5 to 2 eV in our tests of three dioxides.", "With spin–orbit coupling a gap in r²SCAN is usually too narrow, so it needn't be nearer the real one than the gap without.", "r²SCAN can choose the wrong magnetic order, or give one to a crystal that really has none."], "caution": "Some of these results are doubtful; see the notes after them.", "values": {"refractive_index_at_long_wavelengths": 2.14, "electronic_permittivity": 4.57, "refractive_index_at_589_nm": 2.21, "refractive_index_at_589_nm_by_polarisation": {"along a": 2.27, "along b": 1.98, "along c": 2.35}, "birefringence_at_long_wavelengths": 0.322, "birefringence_at_589_nm": 0.368, "abbe_number": 23, "onset_of_direct_absorption_at_1_per_μm_eV": 4.06, "onset_above_band_gap_eV": 0.84, "onset_of_direct_absorption_at_10_per_μm_eV": 4.25, "direct_absorption_at_589_nm_per_μm": 0, "efficiency_of_an_ideal_solar_cell_0.5_μm_thick_by_direct_absorption_percent": 0.4}, "structure": {"cell": {"a": 6.648, "b": 6.979, "c": 6.933}, "sites": [["Ca", "2a", 0, 0, 0], ["Zn", "2d", 0, 0, 0.5], ["Np", "4l", 0, 0.5, 0.2552], ["O", "4i", 0, 0.3224, 0], ["O", "4j", 0, 0.3109, 0.5], ["O", "8o", 0.2105, 0, 0.2683]], "relaxed_in": "r²SCAN", "starting_structure": "a calculated one from the Alexandria database"}, "ground_state": {"method": "r²SCAN", "program": "dft", "energy_above_hull_meV_per_atom": 27, "magnetic_order": "antiferromagnetic"}, "notes_on_the_results": {"notes": ["Every transition is moved up by 1.83 eV, which makes the least direct gap 3.32 eV, as in HSE06. The band gap in HSE06 is 3.22 eV, and without phonons nothing is absorbed between the two.", "The transition across r²SCAN's least direct gap is forbidden or nearly so: its Kane energy 2|p|²/m is under 0.01 eV. The first transition at that point whose mean Kane energy is 1 eV or more lies 2.43 eV higher.", "Direct absorption that is under 1 per μm, but can still matter in a thick piece, begins at the least direct gap of 3.32 eV.", "Some polarisation reaches 1 per μm at 3.91 eV, and at 4.12 eV all of them do, a spread of 0.20 eV. By axis, it is first reached at 4.01 eV along a, 3.91 eV along b and 4.12 eV along c. In between, the strongest absorption falls back to 1.0 per μm, at 4.00 eV.", "Up to 10 eV, the mean ε₂, smoothed by 0.1 eV, has 5 peaks, of which the lowest in energy and the most prominent are 3.2 at 4.5 eV, 4.4 at 5.4 eV, 6.4 at 7.6 eV and 4.3 at 8.7 eV.", "The shift exceeds the gap that it corrects, so the strength of the absorption near the edge is uncertain. Where that absorption is strong, the index is uncertain too, even at long wavelengths. In a magnet one shift for all transitions is crude, and those within an ion's own shell, which colour many such crystals, are missing. With Np, spin–orbit coupling could lower the edge by anything from almost nothing to about 1.2 eV, and no value from this spectrum is corrected for that. If p, d or f levels of Np form a band edge, spin–orbit coupling mixes them, which can brighten a weak or forbidden transition, though not one that parity forbids, and can shrink the spread between polarisations. r²SCAN misplaces the f levels of Np, so the transitions from or to them are unreliable."]}, "run_times": {"this_property": ["HSE06 single point with band energies, 2 runs (24 atoms, 30 k-points, bands at 7 k-points, spin-polarised): 11 to 14 min each on 16 vCPUs (Intel Xeon).", "PBEsol+U single point, 2 runs (24 atoms, 12 k-points, spin-polarised): 30 to 33 s each on 4 vCPUs (Intel Xeon).", "PBEsol+U search for the lowest filling of the orbitals (24 atoms, 12 k-points, spin-polarised, light settings): 30 s on 4 vCPUs (Intel Xeon).", "r²SCAN single point with independent-particle optics, 2 runs (24 atoms, 128 k-points, spin-polarised): 50 s (1 k-point for the optics, 89 empty bands) and 13 min (128 empty bands, k·p interpolation between the k-points) on 16 vCPUs (Intel Xeon).", "Together these used 10 vCPU-hours."]}}